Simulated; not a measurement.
{"material": "amorphous Nb₅₈Si₃₅Ti₇ oxide", "nominal_atomic_percent": {"Nb": 17.63, "O": 69.6, "Si": 10.64, "Ti": 2.13}, "how_its_cells_were_made": "The learned potential PET-MAD-S 1.6 cooled 6 melts of about 102 atoms (starting temperature 3900 to 4500 K) at 85 to 99 K/ps, with its pressure corrected to DFT's, to 45% of their starting temperature, and then to 300 K in a few ps. VASP, in r²SCAN+rVV10 without spin, then relaxed each glass's atoms and volume at 0 K. Springs kept the hot anions from pairing. So fast a quench leaves more disorder than a real glass has, and the composition may really crystallise or unmix.", "cell": "Number 6 of 6. One cell's values scatter about the glass's.", "atoms_in_the_cell": {"Nb": 18, "O": 71, "Si": 11, "Ti": 2}, "structure": {"method": "A learned potential's quench, last relaxed in r²SCAN+rVV10 by our DFT code.", "cubic_cell_side_angstrom": 11.439, "positions_angstrom": {"Nb": [[1.96, 0.77, 6.82], [7.79, 7.12, 10.9], [8.13, 9.05, 7.89], [9.56, 10.05, 2.05], [0.67, 4.32, 6.15], [0.2, 0.6, 4.15], [7.09, 5.61, 7.73], [7.76, 5.71, 4.7], [6.96, 0.46, 9.21], [8.65, 0.14, 5.29], [3.6, 9.39, 1.53], [7.4, 2.63, 6.33], [4.02, 2.43, 9.18], [0.96, 10.32, 0.08], [4.66, 7.71, 4.67], [4.52, 10.0, 9.41], [10.07, 6.14, 2.11], [3.79, 10.95, 4.45]], "O": [[6.02, 10.0, 8.33], [7.08, 8.45, 0.64], [4.84, 0.88, 3.65], [7.96, 10.21, 6.31], [4.22, 7.73, 0.98], [4.25, 3.4, 7.67], [8.48, 5.99, 6.47], [9.03, 1.81, 6.53], [7.09, 1.32, 5.01], [4.69, 3.52, 3.55], [3.49, 8.93, 3.46], [0.32, 6.32, 2.07], [0.16, 3.97, 7.96], [2.54, 5.52, 8.4], [8.45, 8.39, 9.74], [2.43, 1.45, 8.46], [3.03, 9.76, 8.23], [1.48, 0.67, 0.51], [11.22, 10.8, 2.86], [7.87, 1.81, 10.06], [4.6, 8.17, 9.89], [9.64, 8.28, 2.18], [0.01, 6.13, 6.31], [2.77, 3.48, 10.13], [10.61, 6.3, 8.75], [9.26, 6.4, 3.91], [5.34, 3.06, 10.49], [10.53, 11.32, 5.52], [4.74, 0.61, 9.37], [0.97, 2.07, 5.96], [0.92, 9.63, 9.78], [1.26, 1.74, 2.97], [1.6, 9.09, 1.24], [3.72, 0.52, 6.1], [9.21, 6.36, 0.38], [0.83, 5.15, 10.34], [6.53, 1.46, 7.66], [7.46, 4.02, 0.16], [5.39, 10.12, 1.74], [5.25, 5.72, 8.08], [6.02, 6.33, 10.97], [0.92, 8.11, 7.67], [6.51, 4.48, 6.05], [3.51, 2.07, 1.65], [10.02, 1.79, 3.8], [2.45, 4.53, 5.87], [0.84, 10.79, 7.43], [9.78, 8.29, 7.28], [6.22, 10.63, 10.75], [5.04, 4.64, 1.25], [8.4, 10.84, 8.81], [11.17, 4.0, 4.59], [3.33, 5.99, 10.82], [4.37, 6.25, 3.4], [6.46, 7.24, 4.84], [1.8, 11.12, 4.88], [3.86, 6.89, 6.09], [4.9, 9.65, 5.23], [3.4, 10.2, 11.2], [7.92, 5.66, 9.48], [8.7, 10.64, 3.68], [6.72, 5.17, 3.17], [7.68, 3.71, 8.13], [7.0, 7.63, 7.71], [2.89, 11.15, 2.51], [9.8, 4.22, 2.42], [10.58, 10.34, 0.37], [6.04, 2.28, 1.59], [8.01, 10.79, 1.2], [8.54, 3.78, 4.73], [9.99, 3.95, 10.03]], "Si": [[2.25, 1.1, 1.88], [4.56, 6.99, 11.01], [11.01, 7.21, 7.46], [9.85, 3.41, 3.81], [2.38, 5.04, 9.97], [6.67, 10.03, 0.74], [5.15, 4.94, 2.85], [4.8, 2.16, 2.65], [1.42, 9.52, 8.25], [5.96, 3.51, 0.49], [11.09, 4.84, 9.26]], "Ti": [[8.22, 3.67, 9.97], [3.76, 5.25, 7.14]]}}, "density": {"method": "The volume that VASP's r²SCAN+rVV10 gave after the learned potential's quench.", "known_error": "It was 4% from the measured density (root mean square) in 45 oxide glasses and dense films.", "g_per_cm3": 3.56}, "thermal_conductivity": {"method": "Calculated by the harmonic theory of Allen and Feldman, in r²SCAN+rVV10 without spin, by our plane-wave PAW DFT code. That relaxed the cell's atoms again at its volume, to 0.003 eV/Å, and found its force constants by perturbation theory, at 500 eV and Γ. They were interpolated to 4×4×4 wavevectors, with the long-ranged forces of the Born charges. A mode's diffusivity sums its couplings to the others by the heat flux, and we gave that sum's delta function a Gaussian's standard deviation of 1.2 meV, which is four spacings of the lower half of the modes. The modes have Bose–Einstein statistics, and the structure is frozen at every temperature. Anharmonicity, the long free paths of sound waves, any electrons' heat and a film's interfaces are left out.", "known_error": "It usually reads low, and it failed its check on films. For about 55 bulk oxide glasses at room temperature, it gave a median 0.8 of the measured value, and 0.65 to 1.1 for eight in ten. About a quarter of those were measured as diffusivities, which we multiplied by our own heat capacities. For 19 oxide and nitride films the median was 0.8 too, but that range was 0.5 to 1.6, and it predicted the changes between one laboratory's films no better than assuming none. In–Zn and In–Ga–Zn oxides read 0.45 to 0.75, and no oxide of Hf or Zr could be checked. Other temperatures are nearly unchecked, and the cold values can be much lower still, as Si₃N₄'s was at 100 K.", "at_300_k_w_per_m_k": 0.696, "along_x_y_and_z_at_300_k_w_per_m_k": [0.635, 0.817, 0.635], "by_temperature_w_per_m_k": {"100 K": 0.362, "150 K": 0.49, "200 K": 0.58, "250 K": 0.646, "300 K": 0.696, "400 K": 0.763, "500 K": 0.804, "600 K": 0.83}}, "dielectric_response": {"method": "Perturbation theory in r²SCAN+rVV10 by our DFT code, on a shifted 2×2×2 mesh, with the ions' part from the harmonic modes at Γ. One soft mode can dominate that part in a cell.", "known_error": "These weren't themselves checked against measurements. In 356 oxide cells both constants were a median 2% above those of a method in VASP, whose static constant erred by about 25% against measured oxides. That one was 1.6 to 1.8 times too high for five of nine films with much La or Zr, and only 0.4 to 0.6 of the four highest measured constants, those of Nb₂O₅, SrTa₂O₆, LaLuO₃ and a bismuth borate.", "electronic_dielectric_constant": 3.57, "static_dielectric_constant": 15.2, "mean_born_charges_e": {"Nb": 5.62, "O": -2.16, "Si": 3.84, "Ti": 5.02}}, "run_times": ["r²SCAN+rVV10 relaxation, perturbation theory with a field and Allen–Feldman sums in our DFT code (102 atoms): 516 s on 16 vCPUs (AMD EPYC)."]}